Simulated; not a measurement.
{"material": "Pbca HfO₂(010) on I4/mmm KrF₂(101)", "family": "junctions of semiconductors and insulators", "design": {"substrate": "KrF2", "film": "HfO2 Pbca", "fit": 1}, "method": "One abrupt interface between two stoichiometric slabs in vacuum, at 0 K, with the film strained to the substrate. Indices are on the axes of each space group's standard setting. Each crystal was relaxed beforehand in r²SCAN+rVV10 in VASP. The learned potential PET-MAD ranked its faces and endings, and with D3 chose the arrangement, and but for magnetic metals and some other magnets set the film's thinning and inner displacements and each slab's far face, which DFT holds as they are. r²SCAN+rVV10 in our DFT code (PAW, 480 eV, dipole correction) relaxed up to 6 Å on each side of the interface, and the same atoms of each slab alone, for up to three pairs of endings. The values are those of the pair with the highest work of separation less the cost of its two cuts, which is the potential's less what the bare slabs gain in DFT. Band edges are those of the unstrained bulk crystals in HSE06, plus any spin–orbit shift from r²SCAN in VASP, lined up by the atoms' potentials in each slab's middle, and followed to the interface along any field there.", "check_against_measurements": {"summary": "The valence offsets were compared with published measurements on 103 pairs, whatever face was measured, and the conduction offsets on 40, many of them derived from measured gaps. They were 0.91 and 0.93 eV off (root mean square). Half of the valence offsets were within 0.38 eV, but 19 missed by over 1 eV, and the worst by 3.9 eV. Sorted afterwards, those with a face that is said to be made neutral by a partly filled plane, or with a warning of a field, did no better than predicting no change, and those with a gap of over 6 eV were about 1.2 eV off. The work and the dipole are unchecked. About a fifth of the library was added after this comparison: most of its magnets, ordered alloys and semimetals, every crystal of over 24 atoms, and those with Pr, Nd or a noble gas.", "properties": {"valence offset": {"bar": "missed, with a mean error in a change of 0.92 eV, against a bar of 0.35 and 1.76 for predicting no change", "least_change_taken_as_resolved": "0.95 eV"}, "conduction offset": {"bar": "missed, with a mean error in a change of 0.70 eV, against a bar of 0.35 and 1.42 for predicting no change", "least_change_taken_as_resolved": "0.95 eV"}}}, "known_limit": "Our DFT code often warns that a k-mesh, which is shifted off Γ, lacks the crystal's symmetry. For 107 bulk crystals with that warning, the HSE06 gaps were within 0.1 eV of VASP's. Its effect on the slabs is untested.", "warnings": ["Nothing tests how far the two crystals would react in time, or whether this interface could be grown. Other faces, endings or oxygen contents can give very different values."], "caution": "Some of these results are doubtful; see the notes after them.", "substrate": {"formula": "KrF2", "space_group": "I4/mmm", "lattice_lengths_A": [4.014, 4.014, 6.481], "face": "(101)", "cells_in_the_ending": 1, "outer_planes_before_relaxing": "F, Kr at 1.0 Å, F at 2.0 Å", "on_the_relaxed_bare_face": "each element's outermost atom lies at a depth of 0.0 Å for F and 1.0 Å for Kr", "hse06_gap_eV": 4.64, "r2scan_rvv10_gap_without_spin_orbit_coupling_eV": 3.28, "spin_orbit_coupling_included": true, "bare_ionisation_energy_eV": 9.99, "bare_electron_affinity_eV": 5.34}, "film": {"formula": "HfO2", "space_group": "Pbca", "lattice_lengths_A": [5.037, 9.968, 5.214], "face": "(010)", "cells_in_the_ending": 1, "outer_planes_before_relaxing": "O₂, Hf₂ at 0.9 Å, O₂ at 1.8 Å, O₂ at 2.3 Å", "on_the_relaxed_bare_face": "each element's outermost atom lies at a depth of 0.0 Å for O and 0.9 Å for Hf", "note": "The lattice lengths are the unstrained crystal's, and the bare levels the strained film's.", "hse06_gap_eV": 6.01, "r2scan_rvv10_gap_without_spin_orbit_coupling_eV": 4.88, "spin_orbit_coupling_included": true, "bare_ionisation_energy_eV": 8.36, "bare_electron_affinity_eV": 2.35}, "fit": "3 cells of HfO₂(010) on 5 of KrF₂(101), with [101] along [1-3-1], in 76.5 Å² and 234 atoms; the film is strained by +0.8% and −3.7% in the plane and +1.0% along its normal", "values": {"valence_offset_eV": 0.67, "conduction_offset_eV": 2.03, "work_of_separation_J_per_m2": 1.89, "shortest_distance_across_A": 1.92, "interface_dipole_eV": -0.96, "alignment": "staggered (type II), with the lower conduction edge in KrF₂ and the higher valence edge in HfO₂"}, "standard_errors": {"valence_offset_eV": 0.05, "conduction_offset_eV": 0.05, "interface_dipole_eV": 0.05}, "definitions": {"valence_offset_eV": "The film's valence edge less the substrate's.", "conduction_offset_eV": "The film's conduction edge less the substrate's.", "work_of_separation_J_per_m2": "The energy to part the interface into two relaxed slabs, with the film still strained.", "shortest_distance_across_A": "The shortest distance between an atom of the substrate and one of the film.", "interface_dipole_eV": "How far joining raises the film's levels against the substrate's, from where a common vacuum level puts them.", "standard_errors": "Rough allowances for tied endings, a field in a slab, charge in r²SCAN's bands or a semimetal's gap on the k-mesh. They aren't statistical, and leave out the method's own error."}, "search": ["the learned potential PET-MAD, with D3's dispersion, relaxed 32 placings, and has a work of separation of 2.23 J/m² for this one", "KrF₂ ends, before relaxing and in one cell of its face, in F, Kr at 1.0 Å, F at 2.0 Å", "HfO₂ ends, before relaxing and in one cell of its face, in O₂, Hf₂ at 0.9 Å, O₂ at 1.8 Å, O₂ at 2.3 Å"], "other_endings": [], "bonding": "shortest distance across 1.92 Å (Hf–F, the film's atom first); contacts within 1.17 times their covalent radii and 0.7 Å of both atoms' shortest: Hf–F 6.5 per nm² at 1.92–2.12 Å, O–Kr 2.6 per nm² at 2.00 Å", "structure": {"cell_A": [[6.021, 3.812, 0.0], [-8.028, 7.624, 0.0], [0.0, 0.0, 56.0]], "symbols": "F Kr F F Kr F F Kr F F Kr F F Kr F F Kr F F Kr F F Kr F F Kr F F Kr F F Kr F F Kr F F Kr F F Kr F F Kr F F Kr F F Kr F F Kr F F Kr F F Kr F F Kr F F Kr F F Kr F F Kr F F Kr F F Kr F F Kr F F Kr F F Kr F F Kr F O O Hf Hf O O O O Hf Hf O O O O Hf Hf O O O O Hf Hf O O O O Hf Hf O O O O Hf Hf O O O O Hf Hf O O O O Hf Hf O O O O Hf Hf O O O O Hf Hf O O O O Hf Hf O O O O Hf Hf O O O O Hf Hf O O O O Hf Hf O O O O Hf Hf O O O O Hf Hf O O O O Hf Hf O O O O Hf Hf O O O O Hf Hf O O O O Hf Hf O O O O Hf Hf O O O O Hf Hf O O O O Hf Hf O O O O Hf Hf O O", "substrate_atoms": 90, "positions_from_the_learned_potential_A": [[-2.02, 9.67, 7.18], [-2.02, 8.13, 8.3], [-6.03, 6.59, 9.42], [-0.01, 8.2, 10.96], [-2.01, 10.49, 12.11], [-2.01, 8.98, 13.26], [-6.02, 6.72, 14.66], [-0.0, 8.91, 15.67], [-2.01, 11.09, 16.67], [-2.01, 8.84, 18.07], [-6.02, 7.21, 19.08], [0.0, 9.39, 20.09], [-2.01, 10.95, 21.48], [-1.92, 9.44, 22.63], [-1.79, 7.93, 23.8], [0.38, 8.97, 25.71], [-4.1, 7.8, 25.99], [4.81, 4.07, 28.99], [-0.02, 5.86, 7.18], [-0.02, 4.32, 8.3], [1.99, 6.59, 9.42], [2.0, 4.39, 10.96], [-0.01, 6.68, 12.11], [0.0, 5.16, 13.26], [2.01, 6.72, 14.66], [2.01, 5.1, 15.67], [0.0, 7.28, 16.67], [-0.0, 5.03, 18.07], [2.01, 7.21, 19.08], [2.01, 5.58, 20.09], [-0.0, 7.14, 21.48], [0.07, 5.62, 22.64], [0.17, 4.13, 23.8], [2.48, 3.14, 25.6], [-2.37, 4.48, 27.44], [-1.5, 6.99, 28.46], [-4.03, 5.86, 7.18], [-4.03, 4.32, 8.3], [-2.02, 6.59, 9.42], [-2.02, 4.39, 10.96], [-4.02, 6.68, 12.11], [-4.01, 5.16, 13.26], [-2.01, 6.72, 14.66], [-2.01, 5.1, 15.67], [-4.01, 7.28, 16.67], [-4.01, 5.03, 18.07], [-2.01, 7.21, 19.08], [-2.01, 5.58, 20.09], [-4.01, 7.14, 21.48], [-4.05, 5.58, 22.59], [-4.11, 4.01, 23.65], [-2.17, 4.73, 25.51], [-0.5, 8.01, 27.01], [-4.34, 6.3, 28.7], [1.99, 2.05, 7.18], [-6.04, 8.13, 8.3], [4.0, 2.77, 9.42], [-4.02, 8.2, 10.96], [2.0, 2.87, 12.11], [2.01, 1.35, 13.26], [4.01, 2.91, 14.66], [-4.01, 8.91, 15.67], [2.01, 3.47, 16.67], [-6.02, 8.84, 18.07], [4.01, 3.4, 19.08], [-4.01, 9.39, 20.09], [2.01, 3.33, 21.48], [1.89, 1.83, 22.65], [-6.31, 7.95, 23.81], [-2.2, 10.24, 26.82], [-0.31, 0.62, 26.27], [-6.48, 8.18, 28.74], [-2.02, 2.05, 7.18], [4.0, 4.32, 8.3], [-0.01, 2.77, 9.42], [-0.01, 0.58, 10.96], [-2.01, 2.87, 12.11], [4.01, 5.16, 13.26], [-0.0, 2.91, 14.66], [-0.0, 1.28, 15.67], [-2.01, 3.47, 16.67], [4.01, 5.03, 18.07], [-0.0, 3.4, 19.08], [0.0, 1.77, 20.09], [-2.01, 3.33, 21.48], [4.05, 5.6, 22.59], [4.12, 4.04, 23.68], [-0.46, 2.41, 25.7], [2.34, 3.12, 27.53], [2.66, 5.67, 28.77], [2.86, 5.59, 48.81], [4.89, 3.79, 48.82], [3.15, 3.86, 47.86], [-0.02, 1.33, 47.86], [-4.2, 9.48, 47.01], [-1.79, 9.07, 47.01], [4.46, 4.53, 46.43], [2.12, 5.16, 46.43], [-2.76, 10.34, 45.57], [-5.66, 8.87, 45.57], [-2.67, 8.49, 44.64], [3.36, 2.81, 44.64], [4.02, 5.36, 43.78], [-2.02, 11.02, 43.78], [3.02, 3.74, 42.85], [-0.09, 1.49, 42.85], [1.48, 2.56, 41.92], [-4.17, 9.65, 41.92], [-7.2, 7.75, 41.46], [4.48, 4.46, 41.45], [-2.71, 10.37, 40.52], [-5.63, 8.82, 40.52], [-3.72, 8.77, 39.6], [2.31, 3.09, 39.6], [2.98, 5.63, 38.74], [4.98, 3.68, 38.74], [3.06, 3.73, 37.82], [-0.04, 1.48, 37.82], [-4.22, 9.55, 36.89], [-1.85, 9.02, 36.88], [4.52, 4.57, 36.42], [2.15, 5.1, 36.42], [-2.76, 10.39, 35.49], [-5.68, 8.83, 35.49], [-2.72, 8.47, 34.61], [3.33, 2.84, 34.62], [4.04, 5.34, 33.76], [-2.02, 11.05, 33.76], [3.06, 3.77, 32.78], [-0.06, 1.48, 32.77], [1.51, 2.57, 31.79], [-4.16, 9.68, 31.92], [-7.17, 7.77, 31.45], [4.52, 4.51, 31.44], [-2.68, 10.36, 30.35], [-5.53, 8.74, 30.33], [-3.68, 8.81, 29.61], [2.25, 3.08, 29.47], [-1.82, 6.86, 48.81], [0.2, 5.06, 48.82], [-1.53, 5.13, 47.86], [1.32, 6.41, 47.86], [-0.85, 3.13, 47.01], [1.55, 2.71, 47.01], [-0.22, 5.8, 46.43], [-2.56, 6.43, 46.43], [0.58, 3.99, 45.57], [-2.31, 2.51, 45.57], [0.67, 2.14, 44.64], [-1.33, 4.08, 44.64], [-0.67, 6.63, 43.78], [1.32, 4.67, 43.78], [-1.67, 5.02, 42.85], [1.25, 6.57, 42.85], [-3.2, 3.83, 41.92], [-0.83, 3.3, 41.92], [2.17, 5.21, 41.46], [-0.21, 5.73, 41.45], [0.64, 4.02, 40.52], [-2.28, 2.46, 40.52], [-0.37, 2.41, 39.6], [-2.37, 4.36, 39.6], [-1.7, 6.9, 38.74], [0.3, 4.95, 38.74], [-1.62, 5.0, 37.82], [1.3, 6.56, 37.82], [-0.88, 3.19, 36.89], [1.49, 2.67, 36.88], [-0.16, 5.84, 36.42], [-2.53, 6.37, 36.42], [0.58, 4.03, 35.49], [-2.34, 2.47, 35.49], [0.66, 2.14, 34.59], [-1.35, 4.1, 34.6], [-0.66, 6.6, 33.73], [1.34, 4.68, 33.73], [-1.71, 5.03, 32.74], [1.28, 6.57, 32.71], [-3.17, 3.83, 31.7], [-0.82, 3.28, 31.94], [2.21, 5.19, 31.43], [-0.21, 5.69, 31.38], [0.63, 3.96, 30.57], [-2.23, 2.4, 30.26], [-0.47, 2.85, 29.4], [-2.51, 4.4, 29.37], [-6.51, 8.13, 48.81], [-4.48, 6.33, 48.82], [-6.21, 6.4, 47.86], [-3.36, 7.68, 47.86], [0.49, 8.21, 47.01], [-3.13, 3.98, 47.01], [-4.9, 7.07, 46.43], [-7.25, 7.7, 46.43], [-4.1, 5.26, 45.57], [-0.97, 7.6, 45.57], [2.01, 7.22, 44.64], [0.01, 9.16, 44.64], [-5.35, 7.9, 43.78], [-3.36, 5.94, 43.78], [-6.35, 6.29, 42.85], [-3.43, 7.84, 42.85], [-1.86, 8.91, 41.92], [0.51, 8.38, 41.92], [-2.52, 6.48, 41.46], [-4.89, 7.01, 41.45], [-4.05, 5.29, 40.52], [-0.95, 7.55, 40.52], [0.97, 7.5, 39.6], [-1.03, 9.44, 39.6], [-6.38, 8.17, 38.74], [-4.39, 6.23, 38.74], [-6.3, 6.28, 37.82], [-3.38, 7.83, 37.82], [0.46, 8.28, 36.89], [-3.19, 3.94, 36.88], [-4.84, 7.11, 36.42], [-7.21, 7.64, 36.42], [-4.1, 5.3, 35.49], [-1.0, 7.56, 35.49], [2.0, 7.22, 34.55], [-0.02, 9.19, 34.62], [-5.36, 7.9, 33.74], [-3.37, 5.94, 33.72], [-6.37, 6.3, 32.77], [-3.44, 7.85, 32.75], [-1.87, 8.92, 31.98], [0.48, 8.36, 31.95], [-2.52, 6.49, 31.37], [-4.89, 6.98, 31.41], [-4.2, 5.25, 30.33], [-0.96, 7.66, 30.46], [0.84, 7.49, 29.63], [-1.0, 9.48, 29.7]], "relaxed_positions_A": [[-2.02, 9.67, 7.18], [-2.02, 8.13, 8.3], [-6.03, 6.59, 9.42], [-0.01, 8.2, 10.96], [-2.01, 10.49, 12.11], [-2.01, 8.98, 13.26], [-6.02, 6.72, 14.66], [0.0, 8.91, 15.67], [-2.01, 11.09, 16.67], [-2.01, 8.84, 18.07], [-6.02, 7.21, 19.08], [0.0, 9.39, 20.09], [-2.01, 10.95, 21.48], [-1.97, 9.36, 22.54], [-1.91, 7.78, 23.6], [0.31, 8.67, 25.46], [-4.14, 7.72, 25.95], [5.01, 3.77, 28.71], [-0.02, 5.86, 7.18], [-0.02, 4.32, 8.3], [1.99, 6.59, 9.42], [2.0, 4.39, 10.96], [-0.01, 6.68, 12.11], [0.0, 5.16, 13.26], [2.01, 6.72, 14.66], [2.01, 5.1, 15.67], [0.0, 7.28, 16.67], [0.0, 5.03, 18.07], [2.01, 7.21, 19.08], [2.01, 5.58, 20.09], [0.0, 7.14, 21.48], [0.0, 5.53, 22.52], [0.02, 3.94, 23.55], [2.47, 3.13, 25.56], [-2.42, 4.5, 27.37], [-1.58, 7.05, 28.44], [-4.03, 5.86, 7.18], [-4.03, 4.32, 8.3], [-2.02, 6.59, 9.42], [-2.02, 4.39, 10.96], [-4.02, 6.68, 12.11], [-4.01, 5.16, 13.26], [-2.01, 6.72, 14.66], [-2.01, 5.1, 15.67], [-4.01, 7.28, 16.67], [-4.01, 5.03, 18.07], [-2.01, 7.21, 19.08], [-2.01, 5.58, 20.09], [-4.01, 7.14, 21.48], [-4.02, 5.51, 22.48], [-4.05, 3.89, 23.46], [-2.24, 4.76, 25.47], [-0.59, 7.95, 26.87], [-4.31, 6.33, 28.69], [1.99, 2.05, 7.18], [-6.04, 8.13, 8.3], [4.0, 2.77, 9.42], [-4.02, 8.2, 10.96], [2.0, 2.87, 12.11], [2.01, 1.35, 13.26], [4.01, 2.91, 14.66], [-4.01, 8.91, 15.67], [2.01, 3.47, 16.67], [-6.02, 8.84, 18.07], [4.01, 3.4, 19.08], [-4.01, 9.39, 20.09], [2.01, 3.33, 21.48], [1.96, 1.74, 22.53], [-6.14, 7.78, 23.57], [-2.04, 10.25, 26.02], [-0.21, 0.71, 26.01], [-6.37, 8.18, 28.71], [-2.02, 2.05, 7.18], [4.0, 4.32, 8.3], [-0.01, 2.77, 9.42], [-0.01, 0.58, 10.96], [-2.01, 2.87, 12.11], [4.01, 5.16, 13.26], [0.0, 2.91, 14.66], [0.0, 1.28, 15.67], [-2.01, 3.47, 16.67], [4.01, 5.03, 18.07], [0.0, 3.4, 19.08], [0.0, 1.77, 20.09], [-2.01, 3.33, 21.48], [4.04, 5.54, 22.5], [4.08, 3.93, 23.51], [-0.43, 2.59, 25.99], [2.36, 3.1, 27.48], [2.76, 5.63, 28.75], [2.86, 5.58, 48.79], [4.88, 3.78, 48.8], [3.15, 3.85, 47.84], [-0.02, 1.32, 47.84], [-4.2, 9.47, 46.99], [-1.8, 9.06, 46.99], [4.46, 4.52, 46.41], [2.12, 5.15, 46.41], [-2.76, 10.33, 45.55], [-5.66, 8.85, 45.55], [-2.68, 8.48, 44.62], [3.35, 2.79, 44.62], [4.01, 5.35, 43.76], [-2.02, 11.01, 43.76], [3.01, 3.73, 42.83], [-0.09, 1.48, 42.83], [1.48, 2.54, 41.9], [-4.17, 9.64, 41.9], [-7.2, 7.74, 41.43], [4.47, 4.45, 41.43], [-2.71, 10.36, 40.5], [-5.63, 8.81, 40.5], [-3.72, 8.76, 39.58], [2.31, 3.08, 39.58], [2.98, 5.62, 38.72], [4.98, 3.67, 38.72], [3.06, 3.72, 37.8], [-0.04, 1.47, 37.8], [-4.22, 9.53, 36.87], [-1.85, 9.01, 36.86], [4.52, 4.56, 36.4], [2.15, 5.09, 36.4], [-2.77, 10.37, 35.47], [-5.69, 8.82, 35.47], [-2.72, 8.46, 34.57], [3.33, 2.82, 34.56], [4.03, 5.35, 33.69], [-2.05, 11.03, 33.69], [3.07, 3.77, 32.76], [-0.07, 1.49, 32.76], [1.51, 2.57, 31.78], [-4.18, 9.66, 31.87], [-7.15, 7.78, 31.39], [4.53, 4.49, 31.31], [-2.58, 10.41, 30.3], [-5.5, 8.73, 30.33], [-3.55, 8.73, 29.72], [2.3, 3.06, 29.48], [-1.83, 6.85, 48.79], [0.2, 5.05, 48.8], [-1.53, 5.12, 47.84], [1.32, 6.4, 47.84], [-0.85, 3.12, 46.99], [1.55, 2.7, 46.99], [-0.22, 5.79, 46.41], [-2.57, 6.42, 46.41], [0.58, 3.98, 45.55], [-2.31, 2.5, 45.55], [0.67, 2.13, 44.62], [-1.33, 4.07, 44.62], [-0.67, 6.62, 43.76], [1.32, 4.66, 43.76], [-1.67, 5.0, 42.83], [1.25, 6.56, 42.83], [-3.2, 3.82, 41.9], [-0.83, 3.29, 41.9], [2.17, 5.2, 41.43], [-0.21, 5.72, 41.43], [0.63, 4.01, 40.5], [-2.29, 2.45, 40.5], [-0.37, 2.4, 39.58], [-2.37, 4.35, 39.58], [-1.7, 6.89, 38.72], [0.29, 4.94, 38.72], [-1.62, 4.99, 37.8], [1.3, 6.55, 37.8], [-0.88, 3.18, 36.87], [1.49, 2.66, 36.86], [-0.16, 5.83, 36.4], [-2.53, 6.36, 36.4], [0.58, 4.02, 35.47], [-2.34, 2.46, 35.47], [0.65, 2.13, 34.55], [-1.37, 4.09, 34.55], [-0.69, 6.59, 33.68], [1.33, 4.66, 33.68], [-1.72, 5.01, 32.74], [1.25, 6.56, 32.73], [-3.22, 3.85, 31.69], [-0.83, 3.28, 31.9], [2.21, 5.21, 31.39], [-0.23, 5.68, 31.3], [0.64, 3.93, 30.53], [-2.26, 2.47, 30.28], [-0.48, 2.83, 29.39], [-2.55, 4.4, 29.36], [-6.51, 8.12, 48.79], [-4.48, 6.32, 48.8], [-6.21, 6.39, 47.84], [-3.36, 7.67, 47.84], [0.48, 8.2, 46.99], [-3.14, 3.97, 46.99], [-4.91, 7.06, 46.41], [-7.25, 7.69, 46.41], [-4.1, 5.25, 45.55], [-0.98, 7.58, 45.55], [2.01, 7.21, 44.62], [0.01, 9.15, 44.62], [-5.35, 7.89, 43.76], [-3.36, 5.93, 43.76], [-6.35, 6.27, 42.83], [-3.43, 7.83, 42.83], [-1.86, 8.9, 41.9], [0.51, 8.37, 41.9], [-2.52, 6.47, 41.43], [-4.89, 6.99, 41.43], [-4.05, 5.28, 40.5], [-0.95, 7.54, 40.5], [0.96, 7.49, 39.58], [-1.03, 9.43, 39.58], [-6.38, 8.16, 38.72], [-4.39, 6.21, 38.72], [-6.3, 6.26, 37.8], [-3.38, 7.82, 37.8], [0.46, 8.26, 36.87], [-3.19, 3.93, 36.86], [-4.85, 7.1, 36.4], [-7.22, 7.63, 36.4], [-4.1, 5.29, 35.47], [-1.0, 7.55, 35.47], [1.99, 7.21, 34.52], [-0.03, 9.18, 34.58], [-5.37, 7.9, 33.69], [-3.39, 5.93, 33.68], [-6.37, 6.27, 32.78], [-3.45, 7.83, 32.76], [-1.9, 8.94, 31.92], [0.43, 8.32, 31.9], [-2.55, 6.47, 31.34], [-4.9, 6.96, 31.4], [-4.25, 5.27, 30.29], [-1.01, 7.59, 30.41], [0.81, 7.48, 29.51], [-0.84, 9.46, 29.73]], "largest_force_eV_per_A": 0.069}, "notes_on_the_results": {"warnings": ["The slab of HfO₂ carries a field, by which its levels are put 0.35 eV higher at the interface than in its middle. The values are less sure for that.", "The joined cell has next to no gap in r²SCAN, so the offsets depend on how the states there are filled.", "The joined cell has rearranged, moving an atom of F in KrF₂ by 2.6 Å, and another search could end elsewhere.", "The crystals have begun to react or mix, and the values include that. These atoms have lost at least half of their shortest bonds to their own crystal, and are bonded to the other: 4 F of KrF₂ (from Kr to Hf) and 2 Kr of KrF₂ (from F to O).", "KrF₂ relaxed to a volume 8% under that of the measured structure from which it started."]}, "run_times": ["structure search with the learned potential PET-MAD and D3 (234 atoms): 801 s on 16 vCPUs (AMD EPYC).", "r²SCAN+rVV10 potentials and edges of a bulk crystal in our DFT code, 2 runs (3 to 24 atoms): 4 to 12 s each on 16 vCPUs (AMD EPYC, Intel Xeon).", "HSE06 band edges of a bulk crystal in our DFT code (3 atoms): 5 s on 16 vCPUs (AMD EPYC).", "HSE06 band edges of a bulk crystal in our DFT code (24 atoms): 25 s on 60 vCPUs (AMD EPYC).", "r²SCAN+rVV10 relaxation of a slab in our DFT code, 3 runs (90 to 234 atoms): 195 to 1,761 s each on 16 vCPUs (AMD EPYC, Intel Xeon).", "r²SCAN+rVV10 single point of a slab in our DFT code, 3 runs (90 to 234 atoms): 46 to 400 s each on 16 vCPUs (AMD EPYC, Intel Xeon)."]}